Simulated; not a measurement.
{"formula": "Hf2RuPdBi2", "space_group": "I-42d", "property": "point defect", "of": {"defect": "C on Bi's site"}, "method": {"name": "DD-RSH-CAM supercell at one k-point, with the atoms held where r²SCAN left them after a search in PBEsol, and corrected for its size", "program": "VASP 6.6.1, with our DFT code for the band gap and the permittivities, and pydefect 0.10.1 for the correction", "known_error": "Four deep acceptors' levels were 0.4 to 1.2 eV deeper than measured."}, "notes": ["Charges from +3 to −1 were calculated, in a supercell of 60 atoms whose images lie 12.0 Å apart. There, at one mean-value k-point, away from Γ, VASP relaxed 14 defect structures with PBEsol, and then, with r²SCAN, the best at each charge that the defect held. A relaxation stops, often at its first step in the second functional, once it is predicted to gain under 4 meV more in the first or 8 meV in the second, and that gain is counted. One that runs out of steps may have up to 50 meV left. The size correction (after Kumagai and Oba) uses a static permittivity of 25 to 26 by axis, from our DFT code's perturbation theory with r²SCAN. That functional gives this crystal a direct gap of only 0.34 eV, so the permittivity is a rough one, from a coarse k-mesh that avoids the points of high symmetry.", "Only the nearest neighbours are listed, so longer bonds may be left out.", "The remaining notes are on the crystal's structure and ground state.", "Without spin–orbit coupling, the gap in r²SCAN of a compound of Pb, Bi or Po can be far wider than the real one, as it is in PbTe and Bi₂Te₃."], "caution": "Some of these results are doubtful; see the notes after them.", "values": {"host_band_gap_eV": 0.57, "stable_charges": [2, 1, 0], "further_charges_may_be_stable": true, "transition_levels": [{"charges": "+2/+1", "above_valence_band_eV": 0.14, "below_conduction_band_eV": 0.43}, {"charges": "+1/0", "above_valence_band_eV": null, "below_conduction_band_eV": null}]}, "structure": {"cell": {"a": 6.424, "c": 12.797}, "sites": [["Hf", "8d", 0.2403, 0.25, 0.125], ["Ru", "4a", 0, 0, 0], ["Pd", "4b", 0, 0, 0.5], ["Bi", "8d", 0.7517, 0.25, 0.125]], "relaxed_in": "r²SCAN", "starting_structure": "a calculated one from the Open Quantum Materials Database"}, "ground_state": {"method": "r²SCAN", "program": "our DFT code", "energy_above_hull_meV_per_atom": 31, "magnetic_order": "none"}, "notes_on_the_results": {"notes": ["Those differ slightly, which adds to the error of any difference between the runs, and can by itself fail a check.", "VASP then ran DD-RSH-CAM on five of the defect's structures and on the perfect cell, with the atoms held. Those are the states that were stable in r²SCAN or might become so, and the hybrid hasn't tested any other charge. The valence-band top is the perfect cell's highest level, moved by r²SCAN's step from its k-point to the true top, and the gap of 0.6 eV is DD-RSH-CAM's by our DFT code. These values leave out spin–orbit coupling, which widens the ground state's gap by 0.03 eV. DD-RSH-CAM's share of exact exchange falls from 100% at short range to 5% at long range, which is the inverse of the crystal's electronic permittivity, and is half way between at 0.4 Å. Where a band edge is made of d levels whose shell isn't full, DD-RSH-CAM's gap can be far too wide: by 1 to 3 eV in the monoxides from MnO to NiO (Liu et al., 2020, J. Phys.: Condens. Matter 32, 015502). In our tests it is 0.7 eV too wide in TiO₂, whose shell is empty, and in LiCoO₂, whose cobalt has no moment, it is 6.5 eV where HSE06 gives 4.2.", "A carrier that is widely spread in r²SCAN isn't shown to be localised in the hybrid. In so small a cell its exchange with itself and the size correction then make its level too deep, so that isn't settled.", "A charge of −1 isn't counted, since its last carriers may belong to the host, and stay near the defect only in so small a cell. But it may be a real state of the defect.", "As the Fermi level rises through the gap, the defect's charge seems to go from +2 to +1, then 0, then −1. (+2/+1) lies 0.14 eV above the valence-band top and 0.43 eV below the conduction-band bottom. (+1/0) isn't settled, and came out 0.37 eV above the valence-band top and 0.20 eV below the conduction-band bottom. (0/−1) isn't settled, and came out 0.50 eV above the valence-band top and 0.07 eV below the conduction-band bottom.", "Counting from the valence-band top, the study from r²SCAN's energies, in HSE06's gap of 0.6 eV, has (+2/+1) at 0.17 eV; (+1/0) at 0.45 eV. That puts (+2/+1) 0.38 eV and (+1/0) 0.10 eV below HSE06's conduction-band bottom.", "At a charge of −1, it has 2 Ru at 1.97 Å and 5 Hf at 2.35 to 3.21 Å, where Bi had 2 Ru at 2.77 Å, 2 Pd at 2.78 Å and 6 Hf at 3.14 to 3.29 Å (of which 1 Hf is now 4.06 Å away and 2 Pd are now 3.48 Å away), and lies 0.9 Å off the site. At a charge of 0, with one unpaired electron, it has 2 Ru at 1.95 Å and 5 Hf at 2.33 to 3.24 Å, where Bi had 2 Ru at 2.77 Å, 2 Pd at 2.78 Å and 6 Hf at 3.14 to 3.29 Å (of which 1 Hf is now 4.19 Å away and 2 Pd are now 3.49 Å away), and lies 1.0 Å off the site. At a charge of +1, it has 2 Ru at 1.93 Å and 5 Hf at 2.32 to 3.28 Å, where Bi had 2 Ru at 2.77 Å, 2 Pd at 2.78 Å and 6 Hf at 3.14 to 3.29 Å (of which 1 Hf is now 4.30 Å away and 2 Pd are now 3.49 Å away), and lies 1.0 Å off the site. At a charge of +2, with one unpaired electron and 54% of the atoms' spin on four Hf, one Pd and one Ru, it has 2 Ru at 1.93 Å and 5 Hf at 2.33 to 3.32 Å, where Bi had 2 Ru at 2.77 Å, 2 Pd at 2.78 Å and 6 Hf at 3.14 to 3.29 Å (of which 1 Hf is now 4.28 Å away and 2 Pd are now 3.45 to 3.48 Å away), and lies 0.9 Å off the site.", "This method has missed carriers that trap themselves on low-spin Co in its oxides, so it may miss one on Pd and Ru here, and a level near a band edge may in truth be deeper. That near the valence-band top, and at so high a charge, (+2/+1) may not lie in the gap at all, given the error of the correction for the cell's size.", "In r²SCAN another spin lay about as low at a charge of +1. The hybrid wasn't run with that spin, so such a charge may be more stable than it seems here."]}, "run_times": {"this_property": ["Our DFT code, r²SCAN DFPT permittivity and Born charges with their ground state (12 atoms, 147 k-points, further k-points of its own for the field's response): 1.9 min on 16 vCPUs (Intel Xeon).", "Our DFT code, RPA@r²SCAN dielectric matrix at one q-point with its ground state (12 atoms, 4 k-points, 1,101 empty bands, 150 eV screening cutoff): 63 s on 16 vCPUs (Intel Xeon).", "Our DFT code, DD-RSH-CAM single point (12 atoms, 75 k-points): 88 s on 16 vCPUs (AMD EPYC).", "Our DFT code, DD-RSH-CAM's screened stand-in single point with band energies (12 atoms, 75 k-points, bands at 2 k-points): 5.5 min on 16 vCPUs (Intel Xeon).", "Our DFT code, r²SCAN single point (12 atoms, 32 k-points): 10 s on 4 vCPUs (AMD EPYC).", "Our DFT code, HSE06 single point with band energies (12 atoms, 75 k-points, bands at 2 k-points): 2.3 min on 16 vCPUs (AMD EPYC).", "Our DFT code, r²SCAN single point with band energies (12 atoms, 75 k-points, bands at 4 k-points): 17 s on 4 vCPUs (AMD EPYC).", "Our DFT code, r²SCAN DFPT permittivity and Born charges with their ground state (12 atoms, 32 k-points): 19 min on 4 vCPUs (AMD EPYC).", "Our DFT code, r²SCAN DFPT Γ-point phonons with their ground state (12 atoms, 32 k-points): 15 min on 16 vCPUs (AMD EPYC).", "pydefect, finite-size charge corrections, 21 runs: 2 to 3 s each on 4 vCPUs (AMD EPYC), summing to 48 s.", "Its runs, timed or not, include those on the perfect crystal, and the semilocal search for the defect's structures."]}}